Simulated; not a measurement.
{"formula": "BaMoON2", "space_group": "C222_1", "property": "Seebeck coefficient against doping and temperature", "of": {"carriers": "electrons"}, "method": {"name": "Boltzmann equation at a constant relaxation time, on HSE06's bands with spin–orbit coupling, as our own script fitted them to its levels and r²SCAN's", "program": "The DFT code and BoltzTraP2 26.3.1", "known_error": "In our only tests with gaps over 1 eV in r²SCAN, on three oxides and TiCoSb, whose gaps reach 2.2 eV, it fell short of all 14 measured coefficients, typically by a third. Our checks add no k-points between the lines that a note describes, so a value can occasionally be off by several times what they show, above all where many bands cross near an edge, as in a supercell."}, "notes": ["Each mass is that of one parabolic band with as many electrons and the same conductivity or Seebeck coefficient.", "The values without an axis are for grains of all orientations side by side.", "While one sign of carrier conducts, the coefficient depends on how the relaxation time changes with energy, and not on its length. The second set of values has scattering in proportion to the density of states, which in doped crystals missed measurements by more, nearly always falling short, and sometimes had the wrong sign.", "The highest power factor is sought among the dopings of 10¹⁷ to 10²¹ per cm³ that give the coefficient the carriers' own sign, and leave the Fermi level within 0.5 eV of the gap.", "Doping only moves the Fermi level in the static crystal's bands, which is crude at 10²¹ per cm³. Phonon drag and polarons are left out, and whether the crystal can be so doped or so heated isn't calculated.", "The remaining notes are on the crystal's structure and ground state.", "The gap in r²SCAN is typically 20 to 30% too narrow, by our tests."], "structure": {"cell": {"a": 5.992, "b": 10.04, "c": 14.326}, "sites": [["Ba", "4b", 0, 0.0014, 0.25], ["Ba", "8c", 0.0352, 0.3357, 0.396], ["Mo", "4a", 0.9272, 0, 0], ["Mo", "8c", 0.0476, 0.3251, 0.6452], ["O", "4b", 0, 0.5289, 0.25], ["O", "8c", 0.228, 0.2495, 0.7445], ["N", "8c", 0.0059, 0.1667, 0.581], ["N", "8c", 0.2416, 0.4214, 0.9179], ["N", "8c", 0.2457, 0.0904, 0.0817]], "relaxed_in": "r²SCAN", "starting_structure": "a guess, made by putting other elements into another crystal's structure, and relaxing or resizing it with learned potentials"}, "values": {"net_doping_per_cm3": [1e+18, 1e+19, 1e+20, 1e+21], "seebeck_coefficient_microvolt_per_K": {"300 K": [-510, -313, -133, -37], "600 K": [-598, -400, -209, -76], "900 K": [-657, -459, -266, -112]}, "seebeck_coefficient_with_scattering_by_density_of_states_microvolt_per_K": {"300 K": [-469, -273, -98, 22], "600 K": [-547, -349, -158, 0], "900 K": [-593, -395, -200, -32]}, "seebeck_coefficient_by_axis_microvolt_per_K": {"a": {"300 K": [-520, -323, -141, -43], "600 K": [-609, -411, -220, -83], "900 K": [-669, -471, -278, -121]}, "b": {"300 K": [-505, -309, -128, -32], "600 K": [-590, -392, -201, -74], "900 K": [-649, -452, -259, -111]}, "c": {"300 K": [-519, -323, -145, -43], "600 K": [-617, -420, -229, -73], "900 K": [-670, -472, -277, -101]}}, "conductivity_over_relaxation_time_1e18_per_ohm_m_s": {"300 K": [0.03, 0.3, 2.9, 20], "600 K": [0.027, 0.27, 2.6, 18], "900 K": [0.023, 0.23, 2.3, 17]}, "conductivity_over_relaxation_time_by_axis_1e18_per_ohm_m_s": {"a": {"300 K": [0.019, 0.19, 1.9, 15], "600 K": [0.018, 0.18, 1.8, 14], "900 K": [0.016, 0.16, 1.6, 13]}, "b": {"300 K": [0.062, 0.61, 5.8, 33], "600 K": [0.053, 0.53, 5.0, 31], "900 K": [0.043, 0.43, 4.1, 29]}, "c": {"300 K": [0.011, 0.11, 1.1, 11], "600 K": [0.011, 0.11, 1.1, 9.7], "900 K": [0.01, 0.1, 1.0, 8.3]}}, "undoped_seebeck_coefficient_microvolt_per_K": {"900 K": -616}, "undoped_seebeck_coefficient_with_scattering_by_density_of_states_microvolt_per_K": {"900 K": -939}, "undoped_seebeck_coefficient_by_axis_microvolt_per_K": {"a": {"900 K": -557}, "b": {"900 K": -612}, "c": {"900 K": -740}}, "undoped_conductivity_over_relaxation_time_1e18_per_ohm_m_s": {"900 K": 8.4e-05}, "undoped_conductivity_over_relaxation_time_by_axis_1e18_per_ohm_m_s": {"a": {"900 K": 6.1e-05}, "b": {"900 K": 0.00016}, "c": {"900 K": 3.5e-05}}, "undoped_carriers_of_each_sign_per_cm3": {"900 K": 2800000000000000.0}, "fermi_level_above_the_conduction_band_bottom_eV": {"300 K": [-0.09, -0.03, 0.05, 0.27], "600 K": [-0.24, -0.12, 0.02, 0.24], "900 K": [-0.41, -0.23, -0.04, 0.21]}, "conductivity_mass_in_electron_masses": {"300 K": [0.92, 0.93, 0.97, 1.4], "600 K": [1.0, 1.0, 1.1, 1.5], "900 K": [1.2, 1.2, 1.3, 1.7]}, "seebeck_mass_in_electron_masses": {"300 K": [1.1, 1.1, 1.1, 1.2], "600 K": [1.1, 1.1, 1.1, 1.3], "900 K": [1.2, 1.2, 1.2, 1.4]}, "highest_power_factor_over_relaxation_time_1e10_W_per_m_K2_s": {"300 K": 5.2, "600 K": 13, "900 K": 22}, "doping_at_that_power_factor_per_cm3": {"300 K": 9e+19, "600 K": 2e+20, "900 K": 5e+20}, "seebeck_coefficient_at_that_power_factor_microvolt_per_K": {"300 K": -144, "600 K": -150, "900 K": -145}, "gap_of_these_bands_eV": 1.85}, "ground_state": {"method": "r²SCAN", "program": "dft", "energy_above_hull_meV_per_atom": 0, "magnetic_order": "none"}, "notes_on_the_results": {"notes": ["The bands are r²SCAN's, corrected by a fit to HSE06's own levels at 36 k-points. Near the edges the fit misses a point that is left out of it by about 3 meV, on average.", "The bands have a gap of 1.85 eV, against a gap of 1.21 eV in r²SCAN with spin–orbit coupling.", "The sums count the calculated bands' states within 1.2 eV of the band edges, with BoltzTraP2's limit on the Fermi function's argument (fd._FD_XMAX) set to 60. For the second set, our script finds the mean squared velocity at each energy in bins of 0.005 meV, on up to eight randomly shifted k-meshes.", "BoltzTraP2 interpolated the bands from 486 k-points that symmetry leaves distinct, and misses further points near the edges by about 2 meV. The crystal's lattice planes lie up to 14.3 Å apart, so each k-point near a band edge was put on a line of 16 across the zone, at right angles to those planes. As a check, the sums were repeated with lines of half as many, and with a Fourier series that is smoother from one line to the next, each time with other random shifts. That changes the given tables of Seebeck coefficients and conductivities by 3% or less, with a coefficient's size taken as at least 86 μV/K and at most 500.", "The undoped values hang on the gap, and the coefficient above all on the assumption that electrons and holes have the same relaxation time. At 900 K they hold only for a perfect crystal, since a real one's defects can outnumber so few carriers. At 300 and 600 K so few carriers cross the gap that they aren't given."]}, "run_times": {"this_property": ["r²SCAN+SOC single point with band energies, 7 runs (30 atoms, 24 k-points): from 30 s (bands at 17 k-points) to 2.2 min (bands at 34 k-points) on 16 vCPUs, summing to 7.9 min.", "Gaussian-process model of a hybrid's correction to the bands, 3 runs: 1 to 3 s each on 4 vCPUs (AMD EPYC), summing to 5 s.", "HSE06+SOC single point with band energies, 5 runs (30 atoms, 12 k-points, bands at 6 k-points, light settings): 5.0 to 7.0 min each on 32 vCPUs (Intel Xeon), summing to 28 min.", "r²SCAN+SOC single point with band energies, 6 runs (30 atoms, 24 k-points, bands at 59 k-points): 3.2 to 9.3 min each on 16 vCPUs (Intel Xeon), summing to 32 min.", "BoltzTraP2, band interpolation and Boltzmann transport, 3 runs (30 atoms, 40 bands): from 32 s (264 irreducible k-points) to 52 s (486 irreducible k-points) on 4 vCPUs (AMD EPYC), summing to 2.2 min.", "Together these used 26 vCPU-hours."]}}